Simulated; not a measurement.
{"series": "A molecule breaks one of a surface atom's bonds (the etchant: X₂; the proton's relay: none; the surface: Si(100)-(2×1), with one X on each dimer atom; the site: 1; the bond: to *Si (a back bond); the atom's end groups: X; the atom's bonds to the solid: 3; the reacting element: C)", "what_changes": "the halogen X", "about": "These values are gathered from the members' own records, and the series may have further members that aren't given here. A pair of members is compared in the methods that have both. The methods disagree on it if two put it in opposite orders, each by more than any stated margin, and it's otherwise too close to tell if one is within that margin. Signs are counted likewise. A percentage is null where the mean size is within the margin. Agreement between methods doesn't show that they're right.", "quantities": [{"quantity": "the reaction energy, in eV", "methods_and_checks": ["Plane-wave PAW DFT on slabs in VASP 6.6.1, with no zero-point terms. A learned potential proposed the structures, r²SCAN+rVV10 converged them, and any other method is a single point on those. Where 17 saddles from the same search were set against experiments, mostly for small molecules on silicon and metals, r²SCAN+rVV10's energy from the gas was off by 0.38 eV on average (70% of their mean size), and too low in 16. Against seven measured activation energies of eliminations from silanes, halodisilanes and germanes in the gas, r²SCAN+rVV10 with zero-point terms was off by 0.18 eV on average (8%), and missed our mark on the changes between like reactions (0.28 eV off, or about 100% of their mean size). On those molecules ωB97M-V (7%) and CCSD(T) (5%) met our marks. The highest step of one atom's removal didn't predict the measured activation energies of eight whole etches of Si and SiO₂, and missed our mark. Three of those, all by halogens or their atoms, had a stage for which no path to a stable product was found, and the other five were off by 0.8 eV on average (about 80%). These checks, and any counts of repeated searches, are from calculations in our DFT code, another code. The quickest 26 of 28 steps that were searched afresh in both codes had the same sort of outcome, though in one a search found only a part of the path. Their r²SCAN+rVV10 barriers and other energies differed by a mean 0.018 eV (under 2%), and by at most 0.05 eV but for two reaction energies (0.13 and 0.28 eV), whose searches probably found different products. The other 2 weren't compared. RPBE has no dispersion term, so can put a state that dispersion binds, as it does a large adsorbed molecule, far too high. The methods' agreement is therefore also counted without it."], "members": [{"member": "F", "note": "Its own record lists a doubt. A search for the etchant's first reaction there has a record of its own.", "r²SCAN+rVV10": -5.57, "HSE06-D3(BJ)": -5.33, "rev-vdW-DF2": -5.2, "RPBE": -4.51}, {"member": "Cl", "note": "Its own record lists a doubt. A search for the etchant's first reaction there has a record of its own.", "r²SCAN+rVV10": -0.39, "HSE06-D3(BJ)": -0.34, "rev-vdW-DF2": -0.38, "RPBE": 1.08}], "agreement": {"margin": 0.03, "all methods but RPBE": {"on_each_member's_sign": {"agree": 2, "disagree": 0}, "on_each_pair's_order": {"agree": 1, "disagree": 0}}, "all methods": {"on_each_member's_sign": {"agree": 1, "disagree": 1}, "on_each_pair's_order": {"agree": 1, "disagree": 0}}, "HSE06-D3(BJ) against r²SCAN+rVV10": {"on_each_member's_sign": {"agree": 2, "disagree": 0}, "on_each_pair's_order": {"agree": 1, "disagree": 0}, "mean_difference": 0.145, "mean_absolute_difference_as_percent_of_the_mean_size": 4.9, "mean_absolute_difference_in_changes_between_members_as_percent_of_their_mean_size": 3.7}, "rev-vdW-DF2 against r²SCAN+rVV10": {"on_each_member's_sign": {"agree": 2, "disagree": 0}, "on_each_pair's_order": {"agree": 1, "disagree": 0}, "mean_difference": 0.19, "mean_absolute_difference_as_percent_of_the_mean_size": 6.4, "mean_absolute_difference_in_changes_between_members_as_percent_of_their_mean_size": 6.9}, "RPBE against r²SCAN+rVV10": {"on_each_member's_sign": {"agree": 1, "disagree": 1}, "on_each_pair's_order": {"agree": 1, "disagree": 0}, "mean_difference": 1.27, "mean_absolute_difference_as_percent_of_the_mean_size": 42.4, "mean_absolute_difference_in_changes_between_members_as_percent_of_their_mean_size": 7.9}}}]}